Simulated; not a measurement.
{"material": "amorphous Y₀.₇Zr₀.₃O₁.₆₅ on Si", "family": "amorphous insulators on silicon, germanium and other cubic channels", "design": {"channel": "Si", "host": "Y", "guest": "Zr", "share": 0.3, "nitrogen": 0}, "what": "one cell of amorphous Y₀.₇Zr₀.₃O₁.₆₅", "formula": "Y26Zr11O61", "method": "Quenched from the melt with the learned potential PET-MAD, which also gave the vibrations, and relaxed with its cell in r²SCAN (our DFT code). The gap with vibrations is from one snapshot, so its difference from the gap at rest is noisy. A gap is at Γ. It passes over one filled level for every 20 anions, and up to as many empty ones that are spread over fewer than ten atoms. The optical permittivity is from r²SCAN in VASP.", "check_against_measurements": {"summary": "This method failed its check, against internal photoemission from one group on 12 channels and photoemission from seven groups on silicon. Between channels, a change in the insulator's conduction edge over the channel's valence edge was 0.68 eV off (root mean square), where 0.5 was allowed and predicting no change gives 0.70. A change of insulator was 0.69 eV off for electrons, against 0.64, and 0.87 for holes, against 0.92. Without silica, both were about twice as far off as predicting no change. Against internal photoemission, the conduction edges of insulators other than silica lay 0.5 eV too low on silicon, on average, and 0.5 eV too high on germanium. Barriers for holes were 0.7 eV too high on average, and Al₂O₃'s and HfO₂'s on silicon 0.9 to 2.3 eV too high. Nine of the alloy channels weren't compared, SiGe among them. The channel's gap, which the barrier for electrons subtracts, is unchecked, as are the density, the permittivity and the bonds.", "properties": {}}, "caveats": ["By our own rule, a cell is partly crystallised if its cations' strongest Bragg peak is over half a perfect crystal's. Glassy ones have 0.15 to 0.4 of it, and some lie between.", "The hybrid's gaps of these glasses can miss those of real films by about 2 eV either way. Silica's is 9.9 eV against a measured 8.9 (Afanas'ev and Stesmans, 2000)."], "quench_ps": 13.8, "partly_crystallised": false, "density_g_cm3": 5.142, "optical_permittivity_zz": 4.013, "gap_ev": {"r2scan": 4.481, "hse06": 5.52, "dielectric_dependent_pbe0": 6.256, "dielectric_dependent_pbe0_with_vibrations": 6.057}, "cations": {"Y": {"anions_around": 6.462, "median_bond_angstrom": 2.298}, "Zr": {"anions_around": 6.182, "median_bond_angstrom": 2.123}}, "largest_force_left_ev_angstrom": 0.046, "structure_from_learned_potential": {"lattice_angstrom": [[11.203, 0.0, 0.0], [0.0, 11.203, 0.0], [0.0, 0.0, 11.203]], "sites_fractional": [["O", 0.8498, 0.9269, 0.3017], ["Y", 0.4464, 0.1894, 0.3118], ["Y", 0.5335, 0.9451, 0.1686], ["O", 0.2405, 0.7597, 0.0198], ["Y", 0.2707, 0.6108, 0.3204], ["Y", 0.7622, 0.5923, 0.5522], ["O", 0.8728, 0.5463, 0.9085], ["O", 0.63, 0.5431, 0.4119], ["Zr", 0.1696, 0.2436, 0.8009], ["O", 0.5874, 0.8037, 0.2868], ["O", 0.1828, 0.4277, 0.3267], ["O", 0.6469, 0.862, 0.0348], ["O", 0.1531, 0.926, 0.4863], ["O", 0.7229, 0.6006, 0.1127], ["Zr", 0.4998, 0.5285, 0.5469], ["Y", 0.7639, 0.7381, 0.2559], ["O", 0.0861, 0.5813, 0.0765], ["O", 0.24, 0.1606, 0.6454], ["O", 0.0868, 0.9398, 0.0072], ["Y", 0.5483, 0.5215, 0.0578], ["O", 0.8844, 0.4846, 0.6776], ["Y", 0.6442, 0.9947, 0.8904], ["O", 0.0238, 0.772, 0.655], ["O", 0.6134, 0.3512, 0.1839], ["O", 0.9725, 0.7522, 0.8997], ["O", 0.3659, 0.4987, 0.4391], ["O", 0.8206, 0.76, 0.4818], ["O", 0.7643, 0.2309, 0.4962], ["O", 0.34, 0.9687, 0.126], ["Y", 0.1536, 0.2605, 0.2227], ["O", 0.8847, 0.8097, 0.1083], ["Y", 0.0909, 0.1107, 0.5136], ["O", 0.37, 0.5611, 0.1485], ["Y", 0.2552, 0.3488, 0.5099], ["O", 0.9124, 0.0196, 0.5117], ["O", 0.4115, 0.8667, 0.6311], ["O", 0.1035, 0.6281, 0.4453], ["Zr", 0.0098, 0.48, 0.3629], ["Y", 0.0021, 0.8044, 0.4258], ["O", 0.1113, 0.8061, 0.2484], ["Zr", 0.2583, 0.5851, 0.0096], ["Y", 0.3741, 0.0307, 0.7189], ["Y", 0.5992, 0.2525, 0.6298], ["O", 0.6312, 0.6065, 0.8818], ["Y", 0.9376, 0.0145, 0.149], ["Zr", 0.8955, 0.3207, 0.5967], ["O", 0.4077, 0.5837, 0.9054], ["Y", 0.6904, 0.3698, 0.3615], ["O", 0.0893, 0.0788, 0.2595], ["O", 0.5295, 0.2958, 0.4479], ["Y", 0.2438, 0.9486, 0.3055], ["Zr", 0.4166, 0.2403, 0.9847], ["O", 0.8556, 0.003, 0.785], ["O", 0.7971, 0.3262, 0.9979], ["O", 0.2844, 0.3604, 0.9087], ["O", 0.8334, 0.1724, 0.2397], ["Y", 0.0258, 0.9066, 0.8077], ["Y", 0.8956, 0.4883, 0.0931], ["O", 0.216, 0.9127, 0.7782], ["Zr", 0.7742, 0.0676, 0.3887], ["O", 0.0631, 0.2138, 0.9391], ["O", 0.0441, 0.3094, 0.4829], ["Zr", 0.3231, 0.4825, 0.7701], ["O", 0.7983, 0.0786, 0.0127], ["Y", 0.5087, 0.7344, 0.777], ["O", 0.6858, 0.8303, 0.7829], ["Y", 0.7872, 0.9032, 0.6251], ["Y", 0.5107, 0.8499, 0.4586], ["O", 0.9182, 0.6066, 0.2708], ["Y", 0.8877, 0.183, 0.8683], ["Y", 0.0084, 0.6032, 0.7758], ["Y", 0.7692, 0.7295, 0.9515], ["O", 0.5535, 0.1209, 0.0321], ["O", 0.3298, 0.7697, 0.4134], ["O", 0.4163, 0.3804, 0.6494], ["O", 0.6234, 0.1018, 0.2625], ["Y", 0.2403, 0.7781, 0.597], ["O", 0.5469, 0.112, 0.7516], ["O", 0.0084, 0.2071, 0.6992], ["Zr", 0.0541, 0.7638, 0.0804], ["O", 0.7729, 0.2708, 0.7361], ["O", 0.4414, 0.905, 0.8814], ["O", 0.2583, 0.1927, 0.3882], ["O", 0.304, 0.1216, 0.8917], ["Y", 0.7245, 0.4401, 0.835], ["O", 0.5402, 0.3625, 0.9377], ["O", 0.586, 0.6904, 0.5908], ["O", 0.1861, 0.5891, 0.8362], ["O", 0.8535, 0.4447, 0.4532], ["Zr", 0.2802, 0.932, 0.9638], ["O", 0.1745, 0.3987, 0.6958], ["O", 0.6411, 0.45, 0.6441], ["Zr", 0.7056, 0.2073, 0.1124], ["O", 0.3444, 0.2529, 0.1456], ["O", 0.4269, 0.9989, 0.3535], ["O", 0.9849, 0.3712, 0.2183], ["O", 0.6597, 0.9859, 0.5066], ["O", 0.3706, 0.6222, 0.6604]]}, "structure_after_r2scan": {"lattice_angstrom": [[11.548, 0.325, 0.202], [0.325, 10.997, 0.671], [0.202, 0.671, 10.965]], "sites_fractional": [["O", 0.8847, 0.9695, 0.3465], ["Y", 0.4632, 0.1829, 0.3083], ["Y", 0.5001, 0.892, 0.1602], ["O", 0.1679, 0.8261, 0.9712], ["Y", 0.2834, 0.6145, 0.3079], ["Y", 0.7736, 0.594, 0.5403], ["O", 0.8692, 0.5203, 0.9042], ["O", 0.642, 0.5597, 0.4035], ["Zr", 0.1582, 0.268, 0.8148], ["O", 0.5968, 0.8104, 0.308], ["O", 0.2166, 0.414, 0.327], ["O", 0.6465, 0.8226, 0.0462], ["O", 0.1251, 0.9194, 0.4832], ["O", 0.7186, 0.5427, 0.1358], ["Zr", 0.5051, 0.5546, 0.5424], ["Y", 0.735, 0.7054, 0.2426], ["O", 0.2047, 0.6237, 0.1199], ["O", 0.2499, 0.193, 0.6672], ["O", 0.0243, 0.0128, 0.9714], ["Y", 0.5419, 0.5091, 0.0603], ["O", 0.8767, 0.4618, 0.6731], ["Y", 0.6596, 0.9841, 0.9121], ["O", 0.93, 0.7483, 0.6376], ["O", 0.5733, 0.3382, 0.2043], ["O", 0.9812, 0.7074, 0.9196], ["O", 0.4013, 0.4998, 0.4232], ["O", 0.8409, 0.7149, 0.3958], ["O", 0.7259, 0.2632, 0.4847], ["O", 0.3098, 0.8847, 0.1362], ["Y", 0.1911, 0.2563, 0.2198], ["O", 0.8701, 0.795, 0.1105], ["Y", 0.1094, 0.1072, 0.5583], ["O", 0.4373, 0.6621, 0.1443], ["Y", 0.298, 0.3352, 0.5115], ["O", 0.9082, 0.1094, 0.5378], ["O", 0.4217, 0.8952, 0.6285], ["O", 0.0991, 0.615, 0.4017], ["Zr", 0.0344, 0.4559, 0.3542], ["Y", 0.0021, 0.7919, 0.4173], ["O", 0.0696, 0.8353, 0.2157], ["Zr", 0.3246, 0.7263, 0.0116], ["Y", 0.3575, 0.025, 0.751], ["Y", 0.5843, 0.2552, 0.6376], ["O", 0.633, 0.5907, 0.8892], ["Y", 0.9209, 0.9724, 0.1528], ["Zr", 0.8867, 0.2959, 0.5828], ["O", 0.3912, 0.5929, 0.9113], ["Y", 0.7079, 0.4033, 0.3185], ["O", 0.1354, 0.0727, 0.1828], ["O", 0.4657, 0.2315, 0.4927], ["Y", 0.2467, 0.9527, 0.3249], ["Zr", 0.4285, 0.2209, 0.9594], ["O", 0.8629, 0.9779, 0.8081], ["O", 0.7894, 0.298, 0.9846], ["O", 0.3033, 0.3516, 0.8898], ["O", 0.8048, 0.2442, 0.2294], ["Y", 0.0419, 0.8783, 0.8263], ["Y", 0.9161, 0.3938, 0.0769], ["O", 0.183, 0.9545, 0.71], ["Zr", 0.7794, 0.1078, 0.3944], ["O", 0.0389, 0.2851, 0.9542], ["O", 0.0552, 0.3141, 0.5002], ["Zr", 0.3052, 0.5162, 0.7733], ["O", 0.7787, 0.0636, 0.0353], ["Y", 0.5246, 0.7358, 0.7731], ["O", 0.6875, 0.8331, 0.792], ["Y", 0.8085, 0.9107, 0.6473], ["Y", 0.5455, 0.8912, 0.4676], ["O", 0.966, 0.5586, 0.1832], ["Y", 0.897, 0.1603, 0.8801], ["Y", 0.0027, 0.5789, 0.759], ["Y", 0.7784, 0.6956, 0.9535], ["O", 0.5441, 0.0822, 0.0525], ["O", 0.3148, 0.7682, 0.4138], ["O", 0.4058, 0.4121, 0.6567], ["O", 0.6405, 0.097, 0.2811], ["Y", 0.2593, 0.798, 0.6046], ["O", 0.5111, 0.1294, 0.8019], ["O", 0.0176, 0.2054, 0.724], ["Zr", 0.0407, 0.705, 0.0994], ["O", 0.7662, 0.2414, 0.7364], ["O", 0.4156, 0.8571, 0.8934], ["O", 0.2455, 0.1526, 0.3943], ["O", 0.2725, 0.1132, 0.9176], ["Y", 0.7295, 0.4243, 0.8247], ["O", 0.5616, 0.3313, 0.96], ["O", 0.609, 0.7113, 0.583], ["O", 0.1788, 0.6675, 0.7504], ["O", 0.8656, 0.4425, 0.431], ["Zr", 0.188, 0.9933, 0.0381], ["O", 0.1521, 0.4378, 0.7245], ["O", 0.6306, 0.4517, 0.6425], ["Zr", 0.6756, 0.205, 0.1074], ["O", 0.3637, 0.2312, 0.1313], ["O", 0.4294, 0.9907, 0.3227], ["O", 0.0217, 0.3308, 0.2333], ["O", 0.68, 0.0046, 0.526], ["O", 0.3975, 0.6458, 0.6608]]}, "run_times": ["r²SCAN and HSE06 on the channel's crystal in our DFT code (8 atoms): 26 s on 16 vCPUs (Intel Xeon).", "melt, quench and vibrations of the glass with PET-MAD, 6 runs (98 atoms): 1,967 to 2,085 s each on 4 vCPUs (AMD EPYC).", "r²SCAN relaxation of the glass in our DFT code, 6 runs (98 atoms): 103 to 769 s each on 16 vCPUs (AMD EPYC, Intel Xeon).", "levels of the glass in our DFT code, once with HSE06 and twice with dielectric-dependent PBE0, 6 runs (98 atoms): 238 to 758 s each on 16 vCPUs (AMD EPYC, Intel Xeon).", "melt and quench of the insulator on the channel with PET-MAD, 10 runs (210 atoms): 757 to 1,905 s each on 16 vCPUs (AMD EPYC, Intel Xeon).", "r²SCAN relaxation of the stack in our DFT code, 10 runs (210 atoms): 91 to 333 s each on 16 vCPUs (AMD EPYC, Intel Xeon)."]}